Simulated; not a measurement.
{"formula": "AcMnO4", "space_group": "I4_1/amd", "property": "altermagnetism and spin splitting", "method": {"name": "r²SCAN+U (U = 1.7 eV on Mn)", "program": "dft", "known_error": "Its classing of a given order agreed with a second analysis for all 137 antiferromagnets in our tests, so it is as sure as the calculated order and structure."}, "notes": ["These values belong to the calculated collinear order, which may well not be the real one, and another order would have others.", "The values leave out spin–orbit coupling.", "The remaining notes are on the crystal's structure and ground state.", "In our tests on oxides, the gap in r²SCAN with a U missed measured ones by 0.5 eV on average, and was about as often too wide as too narrow.", "r²SCAN+U can choose the wrong magnetic order, or give one to a crystal that really has none."], "values": {"is_altermagnet": false, "largest_spin_moment_within_a_sphere_μB": 1.54}, "structure": {"origin_choice": 2, "cell": {"a": 7.6, "c": 6.658}, "sites": [["Mn", "4a", 0, 0.75, 0.125], ["Ac", "4b", 0, 0.25, 0.375], ["O", "16h", 0, 0.0775, 0.7141]], "relaxed_in": "r²SCAN+U (U = 1.7 eV on Mn)", "starting_structure": "a calculated one from the Alexandria database"}, "ground_state": {"method": "r²SCAN+U", "program": "dft", "energy_above_hull_meV_per_atom": 78, "magnetic_order": "antiferromagnetic"}, "notes_on_the_results": {"notes": ["In the calculated order, spins are opposed in all of the Mn–Mn pairs at 4.15 Å. The real crystal's pattern can be another.", "It isn't an altermagnet, since an inversion takes one spin's atoms to the other's, which makes the two spins' bands the same at every k-point. None of the orders that were searched is one."]}}